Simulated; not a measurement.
{"formula": "SbAsSe3", "space_group": "P2_1/m", "property": "dielectric response", "method": {"name": "r²SCAN perturbation theory for the field, and r²SCAN+rVV10 finite displacements for the vibrations, at 0 K", "program": "dft", "known_error": "In our tests against measurements, in r²SCAN, electronic permittivities of main-group and closed-shell compounds were typically 4% too high (65 crystals)."}, "notes": ["In our tests on crystals that have gaps under 1.5 eV and no Pb or Bi, the electronic permittivity was up to 40% off.", "The indices and the reflectance, at normal incidence, hold well below the gap and above the vibrations, and the polarisability is by Clausius and Mossotti's relation. A single permittivity is a mean over directions, and the single index and the reflectance follow from the mean electronic permittivity. The principal indices are listed lowest first, and the birefringence is their spread.", "Tensors have x along a and y in the plane of a and b, and a Born tensor is that of the atom at its site's listed position, with a row for each direction of the field. An element's sites are numbered in the structure's order.", "The listed frequencies are harmonic, at Γ and transverse, with each degenerate set given once, and a negative one is imaginary. Stability away from Γ wasn't calculated.", "The values leave out spin–orbit coupling."], "caution": "Some of these results are doubtful; see the notes after them.", "values": {"static_permittivity": null, "electronic_permittivity": 18.1, "ionic_permittivity": null, "refractive_index": 4.26, "principal_refractive_indices": [3.534, 4.356, 4.787], "birefringence": 1.253, "reflectance_below_the_gap": 0.384, "electronic_polarisability_Å3_per_formula_unit": 26.4, "static_permittivity_tensor": null, "electronic_permittivity_tensor": [[13.1, 0, 2.4], [0, 19.0, 0], [2.4, 0, 22.3]], "born_charges_e": [{"site": "Sb", "mean": 4.42, "tensor": [[2.02, 0, -0.1], [0, 6.71, 0], [-1.93, 0, 4.53]]}, {"site": "As", "mean": 4.13, "tensor": [[1.98, 0, 0.87], [0, 3.65, 0], [1.34, 0, 6.74]]}, {"site": "Se1", "mean": -3.2, "tensor": [[-2.0, 0, -0.62], [0, -3.14, 0], [-1.95, 0, -4.46]]}, {"site": "Se2", "mean": -2.29, "tensor": [[-0.24, 0, -0.33], [0, -3.64, 0], [0.96, 0, -3.0]]}, {"site": "Se3", "mean": -3.05, "tensor": [[-1.76, 0, 0.18], [0, -3.58, 0], [1.58, 0, -3.82]]}], "infrared_active_frequencies_cm-1": [-39, 37, 39, 59, 101, 110, 131, 135, 142, 187, 219, 249], "permittivity_that_each_adds": null, "other_optical_frequencies_cm-1": [43, 63, 71, 75, 86, 89, 99, 110, 120, 124, 148, 160, 185, 216, 235], "highest_polar_longitudinal_frequency_cm-1": 257}, "structure": {"cell": {"a": 6.014, "b": 3.999, "c": 10.818, "beta": 87.35}, "sites": [["Sb", "2e", 0.2708, 0.25, 0.4328], ["As", "2e", 1.0042, 0.25, 0.8567], ["Se", "2e", 0.625, 0.25, 0.7427], ["Se", "2e", 0.764, 0.25, 1.0446], ["Se", "2e", 0.8611, 0.25, 0.3755]], "relaxed_in": "r²SCAN+rVV10", "starting_structure": "a calculated one from the Alexandria database"}, "ground_state": {"method": "r²SCAN+rVV10", "program": "dft", "energy_above_hull_meV_per_atom": 102, "magnetic_order": "none"}, "notes_on_the_results": {"notes": ["Light that passes straight through the layers has indices of 4.356 and 4.713, which differ by 0.357. The least direct gap is only 0.52 eV in r²SCAN+rVV10, whose gaps are usually too narrow, so the electronic permittivity and the figures that grow with it may be too large. In our tests r²SCAN's ε∞ was 7% above measurement in GaAs, but 29% in Cu₂O, whose band edge has d states.", "The static permittivity is too unsure to count as a result. A vibration at Γ is imaginary, at 39i cm⁻¹, so in r²SCAN+rVV10 the crystal would distort, unless zero-point motion or heat holds it. The ions' response holds only at a minimum. Moving the atoms along the vibration at 39i cm⁻¹ would lower the space group to P2_1. From the electrons and the real vibrations alone, the static permittivity would be 166 along b, and from 14.7 to 162 in the plane of a and c, with a mean of 114.", "The lowest optical vibration's kinetic energy is 92% Se, and the highest one's 48% Se and 47% As.", "By site, the lowest vibration's kinetic energy is 57% Se2 and 27% Se1.", "The structure's symmetry forbids piezoelectricity.", "The remaining notes are on the crystal's structure and ground state.", "The crystal's relaxation moved far from the starting structure.", "Another structure of this formula, one from Alexandria in space group Pnma, lies 88 meV per atom below the crystal.", "In r²SCAN+rVV10, a gap as narrow as this crystal's is often half the real one, or less."]}, "run_times": {"this_property": ["r²SCAN+rVV10 finite-difference Γ-point phonons with their ground state, 2 runs (10 atoms): 2.5 min (144 k-points) and 7.7 min (560 k-points) on 16 vCPUs (AMD EPYC).", "r²SCAN DFPT permittivity and Born charges with their ground state (10 atoms, 144 k-points, 900-point k-mesh for the density and further k-points of its own for the field's response): 6.6 min on 16 vCPUs (AMD EPYC).", "Together these used 4.5 vCPU-hours."]}}